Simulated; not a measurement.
{"series": "Core levels after a step on several surfaces: first Sn(OMe)₄ monomer binds at X–H and loses OMe as MeOH; and in this step H₂O replaces the grafted group's OMe with OH, releasing MeOH", "what_changes": "the surface", "about": "These values are gathered from the members' own records, and the series may have further members that aren't given here. A pair of members is compared in the methods that have both. The methods disagree on it if two put it in opposite orders, each by more than any stated margin, and it's otherwise too close to tell if one is within that margin. Signs are counted likewise. A percentage is null where the mean size is within the margin. Agreement between methods doesn't show that they're right.", "quantities": [{"quantity": "Sn 3d5/2 binding energy from the clean face's vacuum level, in eV", "methods_and_checks": ["Plane-wave PAW DFT in VASP 6.6.1, as the difference of total energies with and without a core hole, corrected on a surface for the hole's periodic images. Each functional takes the same structure, which r²SCAN+rVV10 in our DFT code relaxed, mostly from a learned potential's proposal. Each element's binding energies are tied to one measured line, so the functionals' agreement on their size shows little, and it's their changes between members that test them. The runs have a frozen core, and on our test molecules r²SCAN's 2p shifts of Al, Si, P and S were on average 6 to 7% larger than all-electron PySCF's, by up to 0.6 eV, and some metals' were off by as large a share or more. A small shift whose initial- and final-state parts nearly cancel can be off by a larger one. A member with unlike atoms of an element gives the sort that its note names. Unless the quantity names an element, that atom can be of another element from one member to the next, as the one that binds comes first. Outside metals each face has its own zero, its vacuum level, so a change of binding energy between faces includes that of their potentials, and spectra wouldn't show it as it stands. Members can differ in their site and coverage, and their own records have the known errors."], "members": [{"member": "amorphous InGaZnO₄ with 6.9 OH per nm²", "note": "3d5/2 of Sn in C2H7O3Sn, bonded to 3 O, and to 2 O of the surface; its sort is unchecked against measurements", "r²SCAN": 491.77, "HSE06": 491.99, "PBEsol": 491.52}, {"member": "hydroxylated wurtzite ZnO(0001), with 5.6 bridging OH per nm²", "note": "3d5/2 of Sn in C2H7O3Sn, bonded to 3 O, and to 2 O of the surface; its own record has a doubt; its sort is unchecked against measurements", "r²SCAN": 489.73, "HSE06": 489.9, "PBEsol": 489.51}], "agreement": {"margin": 0.1, "all methods": {"on_each_member's_sign": {"agree": 2, "disagree": 0}, "on_each_pair's_order": {"agree": 1, "disagree": 0}}, "HSE06 against r²SCAN": {"on_each_member's_sign": {"agree": 2, "disagree": 0}, "on_each_pair's_order": {"agree": 1, "disagree": 0}, "mean_difference": 0.195, "mean_absolute_difference_as_percent_of_the_mean_size": 0.0, "mean_absolute_difference_in_changes_between_members_as_percent_of_their_mean_size": 2.5}, "PBEsol against r²SCAN": {"on_each_member's_sign": {"agree": 2, "disagree": 0}, "on_each_pair's_order": {"agree": 1, "disagree": 0}, "mean_difference": -0.235, "mean_absolute_difference_as_percent_of_the_mean_size": 0.0, "mean_absolute_difference_in_changes_between_members_as_percent_of_their_mean_size": 1.5}}}, {"quantity": "O 1s binding energy from the clean face's vacuum level, in eV", "methods_and_checks": ["Plane-wave PAW DFT in VASP 6.6.1, as the difference of total energies with and without a core hole, corrected on a surface for the hole's periodic images. Each functional takes the same structure, which r²SCAN+rVV10 in our DFT code relaxed, mostly from a learned potential's proposal. Each element's binding energies are tied to one measured line, so the functionals' agreement on their size shows little, and it's their changes between members that test them. The runs have a frozen core, and on our test molecules r²SCAN's 2p shifts of Al, Si, P and S were on average 6 to 7% larger than all-electron PySCF's, by up to 0.6 eV, and some metals' were off by as large a share or more. A small shift whose initial- and final-state parts nearly cancel can be off by a larger one. A member with unlike atoms of an element gives the sort that its note names. Unless the quantity names an element, that atom can be of another element from one member to the next, as the one that binds comes first. Outside metals each face has its own zero, its vacuum level, so a change of binding energy between faces includes that of their potentials, and spectra wouldn't show it as it stands. Members can differ in their site and coverage, and their own records have the known errors."], "members": [{"member": "amorphous InGaZnO₄ with 6.9 OH per nm²", "note": "1s of O in C2H7O3Sn, bonded to C and Sn, and to In of the surface; its sort is unchecked against measurements", "r²SCAN": 536.57, "HSE06": 536.61, "PBEsol": 536.58}, {"member": "hydroxylated wurtzite ZnO(0001), with 5.6 bridging OH per nm²", "note": "1s of O in C2H7O3Sn, bonded to C and Sn, and to Zn of the surface; its own record has a doubt; its sort is unchecked against measurements", "r²SCAN": 534.91, "HSE06": 534.88, "PBEsol": 534.96}], "agreement": {"margin": 0.1, "all methods": {"on_each_member's_sign": {"agree": 2, "disagree": 0}, "on_each_pair's_order": {"agree": 1, "disagree": 0}}, "HSE06 against r²SCAN": {"on_each_member's_sign": {"agree": 2, "disagree": 0}, "on_each_pair's_order": {"agree": 1, "disagree": 0}, "mean_difference": 0.005, "mean_absolute_difference_as_percent_of_the_mean_size": 0.0, "mean_absolute_difference_in_changes_between_members_as_percent_of_their_mean_size": 4.2}, "PBEsol against r²SCAN": {"on_each_member's_sign": {"agree": 2, "disagree": 0}, "on_each_pair's_order": {"agree": 1, "disagree": 0}, "mean_difference": 0.03, "mean_absolute_difference_as_percent_of_the_mean_size": 0.0, "mean_absolute_difference_in_changes_between_members_as_percent_of_their_mean_size": 2.4}}}, {"quantity": "C 1s binding energy from the clean face's vacuum level, in eV", "methods_and_checks": ["Plane-wave PAW DFT in VASP 6.6.1, as the difference of total energies with and without a core hole, corrected on a surface for the hole's periodic images. Each functional takes the same structure, which r²SCAN+rVV10 in our DFT code relaxed, mostly from a learned potential's proposal. Each element's binding energies are tied to one measured line, so the functionals' agreement on their size shows little, and it's their changes between members that test them. The runs have a frozen core, and on our test molecules r²SCAN's 2p shifts of Al, Si, P and S were on average 6 to 7% larger than all-electron PySCF's, by up to 0.6 eV, and some metals' were off by as large a share or more. A small shift whose initial- and final-state parts nearly cancel can be off by a larger one. A member with unlike atoms of an element gives the sort that its note names. Unless the quantity names an element, that atom can be of another element from one member to the next, as the one that binds comes first. Outside metals each face has its own zero, its vacuum level, so a change of binding energy between faces includes that of their potentials, and spectra wouldn't show it as it stands. Members can differ in their site and coverage, and their own records have the known errors."], "members": [{"member": "amorphous InGaZnO₄ with 6.9 OH per nm²", "note": "1s of C in C2H7O3Sn, bonded to 3 H and O; its sort is unchecked against measurements", "r²SCAN": 290.97, "HSE06": 291.05, "PBEsol": 290.82}, {"member": "hydroxylated wurtzite ZnO(0001), with 5.6 bridging OH per nm²", "note": "1s of C in C2H7O3Sn, bonded to 3 H and O; its own record has a doubt; its sort is unchecked against measurements", "r²SCAN": 289.47, "HSE06": 289.53, "PBEsol": 289.35}], "agreement": {"margin": 0.1, "all methods": {"on_each_member's_sign": {"agree": 2, "disagree": 0}, "on_each_pair's_order": {"agree": 1, "disagree": 0}}, "HSE06 against r²SCAN": {"on_each_member's_sign": {"agree": 2, "disagree": 0}, "on_each_pair's_order": {"agree": 1, "disagree": 0}, "mean_difference": 0.07, "mean_absolute_difference_as_percent_of_the_mean_size": 0.0, "mean_absolute_difference_in_changes_between_members_as_percent_of_their_mean_size": 1.3}, "PBEsol against r²SCAN": {"on_each_member's_sign": {"agree": 2, "disagree": 0}, "on_each_pair's_order": {"agree": 1, "disagree": 0}, "mean_difference": -0.135, "mean_absolute_difference_as_percent_of_the_mean_size": 0.0, "mean_absolute_difference_in_changes_between_members_as_percent_of_their_mean_size": 2.0}}}, {"quantity": "shift from the substrate's own line, of a surface atom that the species has changed, in eV", "methods_and_checks": ["Plane-wave PAW DFT in VASP 6.6.1, as the difference of total energies with and without a core hole, corrected on a surface for the hole's periodic images. Each functional takes the same structure, which r²SCAN+rVV10 in our DFT code relaxed, mostly from a learned potential's proposal. Each element's binding energies are tied to one measured line, so the functionals' agreement on their size shows little, and it's their changes between members that test them. The runs have a frozen core, and on our test molecules r²SCAN's 2p shifts of Al, Si, P and S were on average 6 to 7% larger than all-electron PySCF's, by up to 0.6 eV, and some metals' were off by as large a share or more. A small shift whose initial- and final-state parts nearly cancel can be off by a larger one. A member with unlike atoms of an element gives the sort that its note names. Unless the quantity names an element, that atom can be of another element from one member to the next, as the one that binds comes first. Outside metals each face has its own zero, its vacuum level, so a change of binding energy between faces includes that of their potentials, and spectra wouldn't show it as it stands. Members can differ in their site and coverage, and their own records have the known errors."], "members": [{"member": "amorphous InGaZnO₄ with 6.9 OH per nm²", "note": "1s of surface O bonded to H and In, and to Sn of the species; its sort is unchecked against measurements", "r²SCAN": 1.55, "HSE06": 1.59, "PBEsol": 1.42}, {"member": "hydroxylated wurtzite ZnO(0001), with 5.6 bridging OH per nm²", "note": "1s of surface O bonded to 2 Zn, and to Sn of the species; its own record has a doubt; its sort is unchecked against measurements. Its polar slab has a field that, by a PBEsol test of one ending, lowers the top's lines against the substrate's own by roughly 0.2 eV, which can be most of a shift.", "r²SCAN": -0.49, "HSE06": -0.39, "PBEsol": -0.57}], "agreement": {"margin": 0.1, "all methods": {"on_each_member's_sign": {"agree": 2, "disagree": 0}, "on_each_pair's_order": {"agree": 1, "disagree": 0}}, "HSE06 against r²SCAN": {"on_each_member's_sign": {"agree": 2, "disagree": 0}, "on_each_pair's_order": {"agree": 1, "disagree": 0}, "mean_difference": 0.07, "mean_absolute_difference_as_percent_of_the_mean_size": 6.9, "mean_absolute_difference_in_changes_between_members_as_percent_of_their_mean_size": 2.9}, "PBEsol against r²SCAN": {"on_each_member's_sign": {"agree": 2, "disagree": 0}, "on_each_pair's_order": {"agree": 1, "disagree": 0}, "mean_difference": -0.105, "mean_absolute_difference_as_percent_of_the_mean_size": 10.3, "mean_absolute_difference_in_changes_between_members_as_percent_of_their_mean_size": 2.5}}}]}